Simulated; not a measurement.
{"formula": "Na2SrSn4", "space_group": "C2/c", "property": "electric field gradients and quadrupole couplings", "method": {"name": "r²SCAN", "program": "dft", "known_error": "In our tests on 74 crystals, 83 quadrupole couplings of various elements lay typically 10% from the measured ones, and within 25% four times in five, though small ones can be far off."}, "notes": ["The gradients are for atoms at rest. Vzz is the tensor's principal value of largest size. A coupling is the size of eQVzz/h, for the isotope's tabulated quadrupole moment Q (Stone, IAEA, INDC(NDS)-0833, 2021). A site's number counts its element's sites in the structure's order.", "Spin–orbit coupling is left out, which can move the gradients at and beside Sn. In our tests it moved some heavy elements' by next to nothing, and Bi's in Bi₂Se₃ by over half."], "caution": "Some of these results are doubtful; see the notes after them.", "structure": {"cell": {"a": 18.993, "b": 6.765, "c": 6.62, "beta": 94.23}, "sites": [["Na", "8f", 0.2011, 0.0988, 0.1988], ["Sr", "4e", 0, 0.2743, 0.25], ["Sn", "8f", 0.0779, 0.7909, 0.2728], ["Sn", "8f", 0.1534, 0.48, 0.5144]], "relaxed_in": "r²SCAN", "starting_structure": "a measured one from the Crystallography Open Database"}, "values": {"sites": {"Na": {"Vzz_1e21_V_per_m2": 0.48, "asymmetry": 0.77, "Vzz_axis": "towards a neighbouring Na", "isotope": "23Na", "quadrupole_coupling_size_MHz": 1.2, "highest_NQR_line_MHz": 0.656}, "Sr": {"Vzz_1e21_V_per_m2": -1.07, "asymmetry": 0.61, "isotope": "87Sr", "quadrupole_coupling_size_MHz": 7.91, "highest_NQR_line_MHz": 1.28}, "Sn1": {"Vzz_1e21_V_per_m2": -7.81, "asymmetry": 0.46}, "Sn2": {"Vzz_1e21_V_per_m2": 13.0, "asymmetry": 0.76}}}, "ground_state": {"method": "r²SCAN", "program": "dft", "energy_above_hull_meV_per_atom": 16, "magnetic_order": "none"}, "notes_on_the_results": {"notes": ["At Sr, Sn1 and Sn2, a coarser mesh of k-points may change the gradient by up to a quarter, or by 0.04 × 10²¹ V/m² where it is small."]}, "run_times": {"this_property": ["r²SCAN single point with electric field gradients, 2 runs (14 atoms): 14 s (216 k-points) and 30 s (480 k-points) on 16 vCPUs (AMD EPYC)."]}}